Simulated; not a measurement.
{"formula": "Fe3NiB2", "space_group": "Fmm2", "property": "band gap", "method": {"name": "HSE06, without phonons or spin–orbit coupling", "program": "dft", "known_error": "In our tests HSE06 closed several narrow gaps, of up to 0.3 eV, and an optical one of 0.75 eV. A zero can also be false where the real crystal has a lower symmetry."}, "notes": ["The remaining notes are on the crystal's structure and ground state.", "r²SCAN puts the magnetic metals Cr, Fe and Co too low in energy beside many of their compounds, so one that has been made can seem unstable, most of all where that element is among its competing phases.", "r²SCAN can give a metal moments that are too large, or that the real one lacks, and can choose the wrong order."], "structure": {"cell": {"a": 4.2, "b": 7.152, "c": 7.188}, "sites": [["Fe", "4a", 0, 0, 0], ["Fe", "8c", 0, 0.165, 0.3367], ["Ni", "4a", 0, 0, 0.6656], ["B", "8b", 0.25, 0.25, 0.0872]], "relaxed_in": "r²SCAN", "starting_structure": "a calculated one from the Open Quantum Materials Database"}, "values": {"band_gap_eV": 0.0}, "ground_state": {"method": "r²SCAN", "program": "dft", "energy_above_hull_meV_per_atom": 21, "band_gap_eV": 0.0, "magnetic_order": "ferromagnetic"}, "notes_on_the_results": {"notes": ["Neither spin has a gap at the Fermi level in HSE06."]}, "run_times": {"this_property": ["HSE06 single point with band energies (6 atoms, 256 k-points, bands at 9 k-points, spin-polarised): 43 s on 16 vCPUs (AMD EPYC).", "HSE06 single point (6 atoms, 256 k-points, spin-polarised): 29 s on 16 vCPUs (AMD EPYC).", "Together these used 19 vCPU-minutes."]}}